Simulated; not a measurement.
{"formula": "ZrNbNiP", "space_group": "P2_1/m", "property": "orbital make-up of the electronic states", "method": {"name": "r²SCAN, with Löwdin's projections of the states", "program": "our DFT code", "known_error": "In our tests on 61 crystals, our DFT code and VASP agreed within 0.05 eV on a centre and 1 point on a share nine times in ten, but another choice of orbitals often changes a share by 10 to 60% of itself, and typically moves a centre by 0.1 eV, or by 0.3 for an early metal's d and 0.7 for a metal's p."}, "notes": ["Our DFT code projects the states on free atoms' orbitals, made orthogonal by Löwdin's method, and our own script averages over energy, so counts and shares are approximate.", "A shell's centre is the mean energy of the middle 80% of its filled states, over all its element's atoms, and its marks are the means around their 10% and 90% points. Its count includes its share of the bonds, so a formally empty shell has one too.", "Energies are from the Fermi level, and states are counted down to −12 eV, or −17 for Zr 4d, Nb 4d and P 3p. A shell may have gaps between its marks, so its centre is a mean and needn't be a level. Weight in a distant band can pull a mark far out, and the centre too.", "Densities of states are of both spins, and are converged to about 5%, except beside narrow peaks and in dips. Those at the Fermi level are averaged over about 0.1 eV, so beside a steep edge they take in its tail.", "The rest of the states lies in shells that aren't named, such as most elements' outer s, or in no orbital, as between the atoms. Most metals' empty p shells aren't projected on, so their neighbours' counts and shares take in part of that weight."], "values": {"filled_shells": {"Zr 4d": {"electrons_per_atom": 3.1, "centre_eV": -2.19, "lower_mark_eV": -5.8, "upper_mark_eV": -0.4}, "Nb 4d": {"electrons_per_atom": 4.4, "centre_eV": -2.49, "lower_mark_eV": -6.3, "upper_mark_eV": -0.5}, "Ni 3d": {"electrons_per_atom": 8.8, "centre_eV": -2.43, "lower_mark_eV": -4.0, "upper_mark_eV": -1.1}, "P 3p": {"electrons_per_atom": 3.7, "centre_eV": -4.74, "lower_mark_eV": -6.4, "upper_mark_eV": -1.6}}, "states_at_the_fermi_level_per_eV_per_atom": 0.68, "mean_states_per_eV_per_atom_in_ranges_from_the_fermi_level": {"−1.5 to 0 eV": 0.86, "−0.3 to 0 eV": 0.69, "0 to 0.3 eV": 0.63, "0 to 1.5 eV": 0.51}, "shares_at_the_fermi_level_percent": {"Zr 4d": 37, "Nb 4d": 27, "Ni 3d": 26, "P 3p": 3, "the rest": 7}, "states_at_the_fermi_level_per_eV_per_atom_of_its_element": {"Zr 4d": 1.0, "Nb 4d": 0.73, "Ni 3d": 0.7, "P 3p": 0.084}}, "structure": {"cell": {"a": 5.073, "b": 3.582, "c": 7.282, "beta": 110.26}, "sites": [["Zr", "2e", 0.2074, 0.25, 0.4264], ["Nb", "2e", 0.1959, 0.25, 0.9314], ["Ni", "2e", 0.6416, 0.25, 0.2755], ["P", "2e", 0.6428, 0.25, 0.7965]], "relaxed_in": "r²SCAN", "starting_structure": "a calculated one from the Open Quantum Materials Database"}, "ground_state": {"method": "r²SCAN", "program": "our DFT code", "energy_above_hull_meV_per_atom": 58, "magnetic_order": "none"}, "notes_on_the_results": {"notes": ["Within 1.5 eV of the Fermi level the density of states, per eV and atom and averaged over about 0.1 eV, is highest (1.20) at −0.85 eV. Within 1.5 eV of the Fermi level it is lowest (0.37) at +1.00 eV."]}, "run_times": {"this_property": ["Our DFT code, r²SCAN single point with density of states (8 atoms, 400 k-points, 2,520-point k-mesh for the density of states): 20 s on 16 vCPUs (AMD EPYC)."]}}